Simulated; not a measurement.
{"formula": "Y5Ir2Sb", "space_group": "I4/mcm", "property": "optical response and colour of a metal", "method": {"name": "r²SCAN", "program": "dft", "known_error": "In our tests on 21 metals, its reflectance near 633 nm missed the measured one by 4 percentage points in the median, but by 19 to 28 in copper, TiN and AuAl₂, and in an earlier test by 38 in VN."}, "notes": ["The spectrum is that of independent particles, without local fields or spin–orbit coupling. The free electrons' damping isn't calculated, but taken as 0.1 eV. The transitions between bands are smeared by 0.1 eV, and their lifetimes, which would smooth peaks and dips, are left out.", "A reflectance is a flat surface's at normal incidence, and the colour is that of its mirror reflection in daylight. They and ε are means over polarisations. The film is free-standing and has that mean ε, and the sunlight is AM1.5G. The sphere is far smaller than the wavelength, and a value for a range is a mean over photon energy. The dip is the lowest clear local minimum from 390 to 750 nm, and its place is only rough.", "The lowest plasmon is taken as the first energy at which ε₁ rises through zero with an ε₂ under 2, or under 5 if that zero is sharp. The strongest peak of energy loss can lie far higher. Over 8 eV ε₁ often grazes zero, so the plasmon can be many eV wide, and another zero could have counted. Its energy hasn't been tested against measurement."], "structure": {"cell": {"a": 7.769, "c": 13.443}, "sites": [["Y", "4c", 0, 0, 0], ["Y", "16l", 0.1573, 0.6573, 0.1345], ["Ir", "8h", 0.3601, 0.8601, 0], ["Sb", "4a", 0, 0, 0.25]], "relaxed_in": "r²SCAN", "starting_structure": "a calculated one, made by putting other elements into a structure from the Materials Project or the Crystallography Open Database and relaxing it with the learned potential PET-OMat"}, "values": {"unscreened_plasma_energy_of_free_electrons_eV": 2.3, "least_unscreened_plasma_energy_over_polarisations_eV": 2.24, "polarisation_of_plasmon_and_onset": "none, as they are those of the mean ε", "lowest_plasmon_eV": 13.13, "interband_onset_eV": null, "reflectance_percent": {"450 nm": 44, "550 nm": 48, "633 nm": 45, "650 nm": 45}, "permittivity_at_633_nm": {"ε1": 3.8, "ε2": 15}, "dip_in_reflectance": {"wavelength_nm": 420, "reflectance_percent": 42}, "interband_ε2": {"0.5 eV": 52, "0.75 eV": 43, "1 eV": 28, "1.25 eV": 23, "1.5 eV": 21, "2 eV": 16, "3 eV": 13, "5 eV": 7.5}, "colour_CIELAB": {"L*": 74, "a*": 0, "b*": 3, "C*": 3}, "sunlight_absorbed_by_an_opaque_piece_percent": 48, "daylight_through_a_10_nm_film_percent": 30, "width_of_hyperbolic_range_eV": 0.0, "absorption_of_a_small_sphere_in_water_um2_per_um3": {"400 to 700 nm": 16, "700 to 1350 nm": 6.9}, "mean_interband_ε2_from_800_to_2500_nm": 32}, "ground_state": {"method": "r²SCAN", "program": "dft", "energy_above_hull_meV_per_atom": 34, "magnetic_order": "none"}, "notes_on_the_results": {"notes": ["The free electrons' plasma energy is 2.30 eV (2.3 across c and 2.2 along c). The mean ε₁ first rises through zero at 1.30 eV, but with an ε₂ of 23 that is too damped to count as a plasmon. The lowest zero that is sharp, or has little loss, is the plasmon at 13.13 eV.", "The mean ε₂ of the transitions between bands is already over 1 at 0.3 eV, the lowest energy that is looked at, so no onset is given. A clear window, in which it stays under 1 just above the plasmon, is looked for only where the plasmon lies under 5 eV.", "At 633 nm, depending on the polarisation, it reflects 48% across c and 40% along c, a contrast of 8 points.", "The absorption of a small sphere of it in water has no strong, clear peak between 0.5 and 5 eV, but rises to 67 μm² per μm³ by 5 eV. The sphere's plasmon needs ε₁ near −3.5 and a small ε₂.", "From 1.10 eV to 1.50 eV, ε₁ is negative for one polarisation and positive for another, and that is the widest of several such stretches. But to count as hyperbolic it has to be larger in size than ε₂ in both, and no such range is 0.05 eV wide. Within that stretch it comes nearest at 1.36 eV, where ε is 3.0 + 23i across c and −4.1 + 20i along c."]}, "run_times": {"this_property": ["r²SCAN single point with independent-particle optics (16 atoms, 144 k-points, 36-point k-mesh for the optics, 288 bands, k·p interpolation between the k-points): 1.9 min on 4 vCPUs (AMD EPYC)."]}}